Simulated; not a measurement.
{"formula": "CsHgNiF6", "space_group": "Imma", "property": "band gap", "method": {"name": "HSE06, without phonons or spin–orbit coupling, but for the values that name the coupling", "program": "dft", "known_error": "In our tests on 44 magnetic insulators of 3d metals, HSE06 missed the measured gap, mostly an edge of absorption, by 0.7 eV on average, and was usually too wide."}, "notes": ["Whether the gap is direct is judged in the zone of the magnetic cell, which is twice as large as the crystal's primitive cell and folds its bands.", "Excitations within a partly filled d shell can absorb light far below this gap.", "That is with the moments along c, and is only an estimate, since a magnet's band edges may be other states in the two methods.", "The remaining notes are on the crystal's structure and ground state.", "r²SCAN+U can choose the wrong magnetic order, or give one to a crystal that really has none."], "values": {"band_gap_eV": 3.32, "gap_type": "indirect, but nearly direct", "least_direct_gap_eV": 3.33, "band_gap_with_spin_orbit_eV": 3.32, "sizes_of_the_largest_moments_within_atomic_spheres_μB": {"Ni": 0.86}}, "structure": {"cell": {"a": 7.534, "b": 7.707, "c": 9.976}, "sites": [["Cs", "4e", 0, 0.25, 0.653], ["Hg", "4c", 0.25, 0.25, 0.25], ["Ni", "4a", 0, 0, 0], ["F", "4e", 0, 0.25, 0.0476], ["F", "4e", 0, 0.25, 0.3571], ["F", "16j", 0.1707, 0.0214, 0.8726]], "relaxed_in": "r²SCAN+U (U = 2.4 eV on Ni)", "starting_structure": "a calculated one from the Alexandria database"}, "ground_state": {"method": "r²SCAN+U", "program": "dft", "energy_above_hull_meV_per_atom": 14, "band_gap_eV": 1.52, "band_gap_with_spin_orbit_eV": 1.52, "magnetic_order": "antiferromagnetic"}, "notes_on_the_results": {"notes": ["Spin–orbit coupling doesn't change the gap in r²SCAN+U on this structure, and so is taken not to change HSE06's."]}, "run_times": {"this_property": ["HSE06 single point with band energies (36 atoms, 3×3×3 k-mesh, bands at 8 k-points, spin-polarised): 1.8 min on 32 vCPUs (Intel Xeon)."]}}